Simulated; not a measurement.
{"formula": "Sc2AuAl", "space_group": "Amm2", "property": "Mössbauer parameters", "of": {"nucleus": "197Au"}, "method": {"name": "r²SCAN", "program": "dft", "known_error": "Those of linear gold(I) were 11 to 38% too small, and those of square-planar gold(III) up to 1.9 mm/s off, most of all where the measured one is near zero. These runs use the DFT code's usual PAW data, as the ground state did."}, "notes": ["The hyperfine field rests on the calculated magnetic order, leaves out its orbital and dipolar parts, which can be as large, and isn't given as a value. It has hardly been tested at this nucleus, and may be several times off.", "Spin–orbit coupling is left out, which can move the gradients at and beside Au. In our tests it moved some heavy elements' by next to nothing, and Bi's in Bi₂Se₃ by over half.", "The gradients are those of the magnetic state, whose order, uneven filling of the orbitals or slight distortion can give a site a gradient or an asymmetry that the structure's symmetry forbids.", "The line was fitted to shifts from −1.47 to +2.45 mm/s, so one outside that range may be further off."], "caution": "The crystal's structure or ground state is in some doubt; see the notes after the results.", "structure": {"cell": {"a": 4.365, "b": 3.448, "c": 10.702}, "sites": [["Sc", "2a", 0, 0, 0], ["Sc", "2b", 0.5, 0, 0.308], ["Au", "2a", 0, 0, 0.7304], ["Al", "2b", 0.5, 0, 0.582]], "relaxed_in": "r²SCAN", "starting_structure": "a calculated one from the Alexandria database"}, "values": {"sites": {"Au": {"isomer_shift_mm_per_s": null, "quadrupole_splitting_mm_per_s": 3.41, "Vzz_1e21_V_per_m2": 31.9, "asymmetry": 0.2, "Vzz_axis": "along b", "contact_hyperfine_field_T": null}}}, "ground_state": {"method": "r²SCAN", "program": "dft", "energy_above_hull_meV_per_atom": 41, "magnetic_order": "ferromagnetic", "kind_of_order_is_decided_in_this_method": false}, "notes_on_the_results": {"notes": ["The parameters are for atoms at rest. Velocities are for the γ ray of 77.3 keV. The splitting has the sign of eQVzz, for the ground level's tabulated quadrupole moment Q of +547 mb (Stone, IAEA, INDC(NDS)-0833, 2021).", "At Au the isomer shift comes out as +5.94 mm/s.", "At Au the calculation gives a contact hyperfine field of −0.7 T, counted as positive along the crystal's net spin moment.", "By Löwdin's projections in the DFT code, Au's d orbitals hold 9.55 electrons, and dxy + dx²−y² − (dxz + dyz)/2 − dz² is −0.07, with z along the axis of Vzz. These counts move charge from anions to cations, so they compare only between sites with like neighbours, and to about 0.03 electron. A positive imbalance makes Vzz more positive, but uneven p orbitals, which aren't counted, often outweigh it.", "The isomer shift is against a source in Pt, from the density at the nucleus by a straight line that is fitted to the measured shifts of 12 sites. It misses those by nearly a fifth of their range, so the shift isn't given as a value.", "The remaining notes are on the crystal's structure and ground state.", "The magnetic order is undecided, since the lowest states are too close to rank with confidence. DFT often gives a metal weak moments that the real one lacks, so this one's may not be real."]}, "run_times": {"this_property": ["r²SCAN single point with electric field gradients (4 atoms, 12,342 k-points, spin-polarised): 6.1 min on 16 vCPUs (Intel Xeon).", "r²SCAN single point with electric field gradients on a coarser k-mesh as a check (4 atoms, 5,040 k-points, spin-polarised): 8.7 min on 4 vCPUs (Intel Xeon).", "r²SCAN single point (4 atoms, 2,700 k-points, spin-polarised): 83 s on 16 vCPUs (Intel Xeon).", "Together these used 2.6 vCPU-hours."]}}